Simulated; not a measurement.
{"formula": "Ga2Se2S", "space_group": "Cc", "property": "band gap", "method": {"name": "HSE06, without phonons or spin–orbit coupling, but for the values that name the coupling", "program": "dft", "known_error": "In our tests on 150 semiconductors to which it gave 1 to 4 eV, HSE06 missed the measured gap by 0.3 eV on average, and was up to about 1 eV too narrow in ionic ones."}, "values": {"band_gap_eV": 2.6, "gap_type": "direct", "valence_top_at": "Γ", "conduction_bottom_at": "Γ", "least_direct_gap_eV": 2.6, "band_gap_with_spin_orbit_eV": 2.58}, "structure": {"cell": {"a": 11.625, "b": 6.636, "c": 7.375, "beta": 120.89}, "sites": [["Ga", "4a", 0, 0.0615, 0], ["Ga", "4a", 0.1574, 0.3972, 0.4925], ["Se", "4a", 0.0217, 0.4161, 0.1071], ["Se", "4a", 0.3595, 0.3997, 0.1147], ["S", "4a", 0.1965, 0.0894, 0.6265]], "relaxed_in": "r²SCAN", "starting_structure": "a calculated one from the Open Quantum Materials Database"}, "ground_state": {"method": "r²SCAN", "program": "dft", "energy_above_hull_meV_per_atom": 4, "band_gap_eV": 2.04, "magnetic_order": "none"}, "notes_on_the_results": {"notes": ["The gap with spin–orbit coupling is HSE06's, less the 0.02 eV that the coupling takes from the gap in r²SCAN on this structure."]}, "run_times": {"this_property": ["HSE06 single point with band energies (10 atoms, 36 k-points, bands at 5 k-points): 30 s on 16 vCPUs (AMD EPYC).", "r²SCAN+SOC single point with band energies (10 atoms, 36 k-points, with a search for the band edges over many further k-points): 45 s on 16 vCPUs (AMD EPYC).", "Together these used 20 vCPU-minutes.", "Of these, the runs added for a study of the band edges with spin–orbit coupling (methods run: r²SCAN+SOC) used 12 vCPU-minutes.", "A calculation may also rest on runs that weren't added for it."]}}